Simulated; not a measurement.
{"formula": "Ta2PtGa3", "space_group": "P6_3/mmc", "property": "relaxed structure and formation energy", "method": {"name": "r²SCAN", "program": "dft", "known_error": "On alloys and other crystals with few anions or none in our tests, it missed measured formation enthalpies by 0.05 eV per atom and volumes by 1.5% on average. Its competing phases and elements may have used any of our builds. Put on one zero, their energies agreed within 0.13 meV per atom in nine of ten, but about one magnetic run in fifty ended in another state."}, "notes": ["A learned potential took the relaxation's first steps, and DFT finished it. No distortion of lower symmetry was looked for, except any that an order of spins or orbitals brings, so the crystal may be unstable against one.", "The values with spin–orbit coupling rest on a further run, with no atom moved. All the others leave it out.", "The hull is built from a list of measured and predicted phases of these elements, in the same method. Most of those were relaxed by a learned potential and then loosely by DFT, which in a few left the potential's cell as it was.", "In our tests the cohesive energies of 22 transition metals missed by 0.4 eV per atom on average, and a compound carries its elements' errors in proportion.", "The states at the Fermi level are averaged over about 0.1 eV.", "The formation energy is relative to bcc Ta, fcc Pt and α-Ga.", "Our list of phases has no other structure of this formula, so none was compared."], "structure": {"cell": {"a": 5.141, "c": 8.042}, "sites": [["Ta", "4f", "1/3", "2/3", 0.073], ["Pt", "2a", 0, 0, 0], ["Ga", "6h", 0.8266, 0.6532, 0.25]], "relaxed_in": "r²SCAN", "before_relaxation": {"source": "a calculated one from the Alexandria database", "space_group": "P6_3/mmc", "cell": {"a": 5.192, "c": 8.093}, "sites": [["Ta", "4f", "1/3", "2/3", 0.0744], ["Pt", "2a", 0, 0, 0], ["Ga", "6h", 0.8265, 0.653, 0.25]]}}, "values": {"formation_energy_eV_per_atom": -0.449, "energy_above_hull_meV_per_atom": 55, "cohesive_energy_eV_per_atom": 5.47, "band_gap_eV": 0.0, "states_at_fermi_level_per_eV_per_atom": 0.3, "unenhanced_sommerfeld_coefficient_mJ_per_K2_per_mol_of_atoms": 0.7, "density_g_per_cm3": 13.82, "volume_Å3_per_atom": 15.34, "magnetic_order": "none", "formation_energy_with_spin_orbit_eV_per_atom": -0.441, "band_gap_with_spin_orbit_eV": 0.0, "states_at_fermi_level_with_spin_orbit_per_eV_per_atom": 0.3, "dimensions_of_bonding": 3, "is_polar": false, "nearest_neighbours_Å": {"Ga–Ga": 2.47, "Pt–Ga": 2.53, "Ta–Ta": 2.85}, "neighbours": {"Ta": "4 Ta (1 at 2.85 and 3 at 3.19 Å), 9 Ga (6 at 2.94 and 3 at 2.96 Å) and 3 Pt at 3.03 Å", "Pt": "6 Ga at 2.53 Å and 6 Ta at 3.03 Å [icosahedron]", "Ga": "4 Ga (2 at 2.47 and 2 at 2.67 Å), 2 Pt at 2.53 Å and 6 Ta (4 at 2.94 and 2 at 2.96 Å) [icosahedron]"}, "lowest_mixture_of_other_formulas": [{"formula": "Ta3Ga2", "space_group": "P4/mbm", "share_of_atoms": 0.5, "formation_energy_eV_per_atom": -0.364, "structure_is_from": "the Materials Project"}, {"formula": "PtGa2", "space_group": "Fm-3m", "share_of_atoms": 0.4, "formation_energy_eV_per_atom": -0.63, "structure_is_from": "the Materials Project"}, {"formula": "TaPtGa", "space_group": "F-43m", "share_of_atoms": 0.1, "formation_energy_eV_per_atom": -0.692, "structure_is_from": "OQMD"}], "energy_above_that_mixture_meV_per_atom": 55}, "notes_on_the_results": {"notes": ["No lower state came from starting with parallel spins.", "Its electrons could fill whole bands, but these overlap the next by at least 1.11 eV."]}, "run_times": {"relaxation_and_ground_state": ["The learned potential PET-MAD, first guess at the structure, which DFT may not use (12 atoms): 11 s on 4 vCPUs (AMD EPYC).", "r²SCAN single point, 5 runs (12 atoms): from 8 s (245 k-points, light settings) to 18 s (600 k-points) on 4 vCPUs (Intel Xeon), summing to 64 s.", "r²SCAN relaxation (12 atoms, 320 k-points, 6 steps): 10 s on 16 vCPUs (Intel Xeon).", "r²SCAN single point with band energies (12 atoms, 320 k-points, bands at 125 k-points): 8 s on 16 vCPUs (Intel Xeon).", "r²SCAN single point with density of states (12 atoms, 144 k-points, 1,152-point k-mesh for the density of states): 19 s on 4 vCPUs (Intel Xeon).", "r²SCAN+SOC single point with density of states (12 atoms, 144 k-points, 1,152-point k-mesh for the density of states): 18 s on 16 vCPUs (AMD EPYC).", "Together these used 16 vCPU-minutes."]}}